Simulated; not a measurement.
{"formula": "Sc3Au2In", "space_group": "P4/mmm", "property": "electric field gradients and quadrupole couplings", "method": {"name": "r²SCAN", "program": "dft", "known_error": "These runs use's own PAW data, which differ from the ground state's."}, "notes": ["The gradients are for atoms at rest. Vzz is the tensor's principal value of largest size. A coupling is the size of eQVzz/h, for the isotope's tabulated quadrupole moment Q (Stone, IAEA, INDC(NDS)-0833, 2021). A site's number counts its element's sites in the structure's order.", "Spin–orbit coupling is left out, which can move the gradients at and beside Au and In. In our tests it moved some heavy elements' by next to nothing, and Bi's in Bi₂Se₃ by over half."], "caution": "Some of these results are doubtful; see the notes after them.", "values": {"sites": {"Sc1": {"Vzz_1e21_V_per_m2": -0.45, "asymmetry": 0.0, "isotope": "45Sc", "quadrupole_coupling_size_MHz": 2.39, "highest_NQR_line_MHz": 0.512}, "Sc2": {"Vzz_1e21_V_per_m2": 0.63, "asymmetry": 0.0, "isotope": "45Sc", "quadrupole_coupling_size_MHz": 3.37, "highest_NQR_line_MHz": 0.722}, "Au": {"Vzz_1e21_V_per_m2": 3.32, "asymmetry": 0.0, "Vzz_axis": "along c", "isotope": "197Au", "quadrupole_coupling_size_MHz": 44.0, "highest_NQR_line_MHz": 22.0}, "In": {"Vzz_1e21_V_per_m2": -4.28, "asymmetry": 0.0, "isotope": "115In", "quadrupole_coupling_size_MHz": 79.9, "highest_NQR_line_MHz": 13.3}}}, "structure": {"cell": {"a": 3.405, "c": 10.555}, "sites": [["Sc", "1a", 0, 0, 0], ["Sc", "2g", 0, 0, 0.3161], ["Au", "2h", 0.5, 0.5, 0.1633], ["In", "1d", 0.5, 0.5, 0.5]], "relaxed_in": "r²SCAN", "starting_structure": "a calculated one from the Alexandria database"}, "ground_state": {"method": "r²SCAN", "program": "dft", "energy_above_hull_meV_per_atom": 17, "magnetic_order": "none"}, "notes_on_the_results": {"notes": ["At Au, a coarser mesh of k-points changes the gradient by 10%.", "By Löwdin's projections in the DFT code, Au's d orbitals hold 9.59 electrons, and dxy + dx²−y² − (dxz + dyz)/2 − dz² is −0.01, with z along the axis of Vzz. These counts move charge from anions to cations, so they compare only between sites with like neighbours, and to about 0.03 electron. A positive imbalance makes Vzz more positive, but uneven p orbitals, which aren't counted, often outweigh it.", "The gradient at Au is less sure than the known error says. Those of linear gold(I) were 11 to 38% too small, and those of square-planar gold(III) up to 1.9 mm/s off, most of all where the measured one is near zero.", "At Sc1, Sc2 and In, a coarser mesh of k-points may change the gradient by up to a quarter, or by 0.04 × 10²¹ V/m² where it is small.", "The remaining notes are on the crystal's structure and ground state.", "Another structure of this formula, one built by analogy with a form of Sc₃Cd₂In, in space group P-3m1, lies 15 meV per atom below the crystal."]}, "run_times": {"this_property": ["r²SCAN single point with electric field gradients (6 atoms, 3,240 k-points): 78 s on 4 vCPUs (Intel Xeon).", "r²SCAN single point with electric field gradients on a coarser k-mesh as a check (6 atoms, 1,536 k-points): 22 s on 4 vCPUs (Intel Xeon).", "r²SCAN single point (6 atoms, 726 k-points): 13 s on 4 vCPUs (AMD EPYC).", "Together these used 7.5 vCPU-minutes."]}}